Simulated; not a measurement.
{"material": "amorphous La₂Si₂O₇", "defect": "interstitial F", "method": "These results are calculated by density functional theory, in the hybrid HSE06 unless a key names another functional. The film is modelled by 6 periodic cells, with no surface, which were chosen from 8 for a low energy, a wide gap and few dangling bonds. First the learned potential PET-MAD-S 1.6 quenched them from the melt at about 70 K/ps, with springs to keep hot anions from pairing. r²SCAN then aged each by keeping whichever of over 100 local disturbances lowered it, and r²SCAN+rVV10 relaxed it to zero stress. Plain r²SCAN then relaxed its atoms once more. Each site is a random hollow of a cell. The film only relaxes about the defect, and isn't melted or annealed with it, so an impurity that was there during growth may be bonded otherwise. The search can move the defect by a bond or more, and to another place at each charge. Our plane-wave PAW DFT code relaxed each charge at fixed volume and spin, first in r²SCAN (500 eV) from distorted starts and from the neighbouring charges' structures, and then in HSE06 (450 eV) from the best of those, at Γ. Spin–orbit coupling and zero-point motion are left out. Charged cells have Kumagai and Oba's correction, and vertical levels that of Gake et al., both in our own code, with the film's dielectric constants from perturbation theory in r²SCAN, at Γ in one to three of its cells.", "known_error": "In our tests, mostly on vacancies, H and main-group guests in oxides and nitrides, a site's thermodynamic level in HSE06 moved by 0.05 eV in VASP at the same structures (root mean square), by 0.2 in a cell four times as large, and by 0.2 with 60% more starts, which moved a mean of six sites by 0.1. Most hardly moved, and a few by 1 eV or more. Those starts moved HSE06's vertical levels by 0.4 eV, and formation energies in both HSE06 and r²SCAN by 0.2, apart from two sites in Si₃N₄. Where we compared them, HSE06's gaps of such cells lay from about 1.5 eV under measured ones (SiO₂ and AlN) to about 1 over (Nb₂O₅), so whether a level near an edge is in a real film's gap isn't settled.", "check_against_measurements": "In HSE06, eleven vertical levels in amorphous oxides were 0.9 eV from measured absorption, photoemission and detrapping energies (root mean square), which misses our bar of 0.6, though an absorption also has the attraction that these leave out. The error in a change was 1.2 eV, against 2.1 for predicting none. HSE06's thermodynamic levels in two silicate glasses failed against redox potentials in melts: under 80% of pairs were in order, and changes were worse than predicting none. A melt compensates each charge and these cells don't, and the errors follow the defect's charge, by about 1 eV for each unit.", "definitions": "A level is the Fermi level at which two relaxed charges are equal in energy, whatever barrier lies between them. A vertical level keeps the atoms of its first charge, and has no attraction between electron and hole. Each method's edges are its own highest filled and lowest empty levels of the same cell with nothing added. They can be tail states, and they and the film's own traps can lie on the miscoordinated atoms that a fast quench leaves. U is the level at which a charge gains an electron less that at which it loses one. It is given only at sites where every carrier is on or beside the defect, so its mean needn't be the difference of the mean levels. A carrier counts as spread if under about half of it lies in a sphere of 15 atoms' volume. So small a cell can't hold a shallow, hydrogen-like state. A state with no unpaired electron is spin-restricted. Each method has its own state of each charge, which is the lowest that it found, except that one with a spread carrier has to be 0.7 eV lower to count, and one with a carrier trapped elsewhere 0.5 eV. Charges that weren't tried can be lower, as the film itself can trap further carriers. A bond is any contact within 0.45 Å of the covalent radii's sum that no third atom bridges at over 80°. Formation energies have the Fermi level at the method's own valence edge, and exchange atoms with F₂ molecules. They leave out what the glass itself gained, where undoing the defect shows a gain. An atom's spin or share is that in its Voronoi cell.", "charges_tried": ["0", "−1"], "site": "3 of 6", "place_angstrom": [7.54, 1.09, 2.67], "the_host_cells_atoms_by_number_of_bonds_in_r2scan": {"La": {"6": 5, "7": 5, "8": 8, "9": 2}, "O": {"2": 6, "3": 41, "4": 23}, "Si": {"4": 20}}, "structure_before_relaxing_made_from_the_r2scan_host": {"lattice_angstrom": [[11.81, 0.289, 0.08], [0.31, 12.136, 0.123], [0.08, 0.119, 11.095]], "positions_angstrom": {"La1": [2.9, 0.61, 9.01], "La2": [9.07, 11.28, 7.89], "La3": [2.31, 6.81, 6.13], "La4": [4.66, 9.2, 4.37], "La5": [11.25, 7.56, 8.66], "La6": [0.6, 5.82, 1.47], "La7": [6.81, 10.69, 10.8], "La8": [9.57, 10.45, 2.65], "La9": [7.9, 5.48, 3.85], "La10": [0.97, 10.53, 6.26], "La11": [8.56, 6.99, 11.6], "La12": [9.14, 1.71, 4.58], "La13": [5.06, 5.18, 8.79], "La14": [9.19, 1.2, 11.03], "La15": [0.87, 11.96, 1.95], "La16": [0.75, 3.51, 7.18], "La17": [2.43, 9.13, 9.3], "La18": [5.68, 0.38, 2.59], "La19": [8.43, 3.97, 7.58], "La20": [3.41, 3.12, 1.04], "O21": [3.61, 7.03, 4.22], "O22": [7.1, 0.71, 9.63], "O23": [8.94, 7.86, 9.38], "O24": [3.94, 8.6, 0.26], "O25": [1.64, 11.87, 4.22], "O26": [6.65, 7.6, 4.76], "O27": [5.0, 1.09, 6.69], "O28": [6.82, 0.6, 4.6], "O29": [8.92, 9.14, 4.76], "O30": [3.34, 6.92, 8.65], "O31": [2.51, 10.79, 0.04], "O32": [4.67, 9.29, 6.69], "O33": [6.91, 8.97, 8.21], "O34": [2.03, 9.01, 4.79], "O35": [6.86, 9.89, 3.4], "O36": [3.17, 5.23, 2.19], "O37": [11.98, 10.16, 3.12], "O38": [2.94, 4.69, 10.07], "O39": [4.77, 1.83, 10.42], "O40": [10.56, 5.8, 10.9], "O41": [9.24, 3.58, 9.91], "O42": [4.37, 11.6, 4.32], "O43": [10.91, 11.25, 0.69], "O44": [5.34, 5.19, 3.84], "O45": [10.7, 5.78, 3.21], "O46": [1.29, 7.5, 2.7], "O47": [10.44, 9.49, 6.88], "O48": [10.03, 0.85, 8.82], "O49": [5.5, 2.84, 2.14], "O50": [9.65, 4.89, 5.37], "O51": [5.05, 7.22, 2.17], "O52": [1.03, 3.55, 1.19], "O53": [6.73, 11.1, 6.85], "O54": [10.39, 2.67, 6.82], "O55": [5.1, 10.7, 8.98], "O56": [7.32, 4.92, 1.54], "O57": [7.09, 2.51, 0.25], "O58": [8.72, 7.52, 6.82], "O59": [2.34, 10.97, 8.01], "O60": [1.3, 5.56, 8.09], "O61": [6.45, 3.23, 8.85], "O62": [10.83, 12.27, 6.54], "O63": [1.3, 6.91, 10.31], "O64": [0.58, 4.98, 5.29], "O65": [9.18, 10.7, 10.1], "O66": [11.88, 3.7, 9.9], "O67": [11.14, 1.9, 0.81], "O68": [4.91, 10.83, 1.3], "O69": [2.7, 1.45, 5.34], "O70": [0.65, 1.19, 7.76], "O71": [4.4, 5.44, 6.44], "O72": [7.17, 6.17, 8.38], "O73": [11.66, 9.65, 9.78], "O74": [9.96, 8.83, 0.77], "O75": [7.87, 11.76, 1.43], "O76": [10.86, 7.32, 5.41], "O77": [6.65, 8.42, 11.42], "O78": [1.23, 8.38, 7.42], "O79": [2.95, 1.18, 2.58], "O80": [3.14, 2.72, 7.54], "O81": [4.57, 3.16, 5.2], "O82": [2.78, 9.71, 2.43], "O83": [7.78, 1.22, 6.79], "O84": [5.24, 6.3, 10.8], "O85": [10.06, 0.36, 3.17], "O86": [8.05, 2.83, 2.81], "O87": [6.83, 4.41, 5.77], "O88": [8.32, 7.65, 2.77], "O89": [1.84, 1.67, 10.84], "O90": [10.46, 5.19, 8.32], "Si91": [5.71, 10.0, 7.66], "Si92": [2.77, 0.45, 4.03], "Si93": [7.58, 8.55, 3.9], "Si94": [3.86, 2.16, 6.22], "Si95": [6.98, 3.34, 1.68], "Si96": [10.54, 10.11, 10.84], "Si97": [2.23, 5.96, 9.38], "Si98": [3.55, 10.04, 1.01], "Si99": [6.31, 2.08, 9.98], "Si100": [10.89, 1.29, 7.54], "Si101": [7.85, 7.6, 8.21], "Si102": [5.18, 7.51, 0.56], "Si103": [0.5, 2.51, 0.08], "Si104": [10.47, 4.58, 9.84], "Si105": [1.49, 8.96, 3.25], "Si106": [4.2, 6.11, 3.05], "Si107": [10.94, 5.74, 4.8], "Si108": [9.76, 8.39, 5.94], "Si109": [5.27, 4.61, 5.38], "Si110": [6.45, 0.54, 6.17], "F111": [7.54, 1.09, 2.67]}}, "gap_in_hse06_ev": 5.94, "gap_in_r2scan_ev": 4.68, "levels": [{"charges": "0/−1", "above_valence_edge_in_hse06_ev": 1.15, "below_conduction_edge_in_hse06_ev": 4.79, "above_valence_edge_in_r2scan_ev": 0.36, "notes_on_hse06": ["Here the spin changes on the atoms beside the F, and hardly on the F itself."]}], "vertical_levels": [{"from_charge": "0", "to_charge": "−1", "above_valence_edge_in_hse06_ev": 3.0, "below_conduction_edge_in_hse06_ev": 2.94}], "states_in_hse06": [{"charge": "0", "unpaired_electrons": 1, "carriers": "on or beside the defect", "lowest_of_the_charges_tried_at_fermi_levels": "below 1.15 eV", "formation_energy_in_hse06_ev": -1.9, "formation_energy_in_r2scan_ev": -2.16, "bonds_of_the_added_F": "La at 2.30, La at 2.46, La at 2.85 Å", "atoms_with_most_spin": [{"atom": "O85", "spin": 0.93, "from_the_added_atom_angstrom": 2.6, "bonds": "La at 2.44, La at 2.53, La at 2.57 Å"}], "unpaired_electrons_tried_in_either_method": [1], "starts": {"HSE06": 1, "r²SCAN": 19}, "largest_force_ev_per_angstrom": 0.02, "relaxed_positions_of_atoms_that_moved_over_0.15_angstrom": {"La2": [9.1, 11.26, 7.7], "La12": [8.97, 1.67, 4.71], "La15": [1.0, 11.93, 1.81], "O27": [4.93, 1.15, 6.84], "O28": [6.54, 0.87, 4.66], "O29": [9.06, 8.83, 4.56], "O46": [1.27, 7.57, 2.56], "O74": [9.74, 8.91, 0.77], "O76": [10.98, 7.22, 5.54], "O85": [10.36, 0.62, 3.0], "O88": [8.19, 7.44, 2.66], "Si93": [7.61, 8.41, 3.81], "F111": [8.81, -0.63, 4.74]}}, {"charge": "−1", "unpaired_electrons": 0, "lowest_of_the_charges_tried_at_fermi_levels": "above 1.15 eV", "formation_energy_in_hse06_ev": -0.75, "formation_energy_in_r2scan_ev": -1.79, "correction_included_in_hse06_ev": 0.09, "bonds_of_the_added_F": "La at 2.34, La at 2.50, La at 2.65 Å", "unpaired_electrons_tried_in_either_method": [0], "starts": {"HSE06": 1, "r²SCAN": 11}, "largest_force_ev_per_angstrom": 0.025, "relaxed_positions_of_atoms_that_moved_over_0.15_angstrom": {"La2": [9.11, 11.28, 7.71], "La9": [7.95, 5.3, 3.83], "La11": [8.41, 6.95, 11.51], "La12": [9.14, 1.54, 4.58], "La17": [2.3, 9.14, 9.37], "O28": [6.58, 0.84, 4.61], "O29": [9.09, 8.75, 4.53], "O35": [6.98, 9.75, 3.35], "O62": [11.02, 12.28, 6.59], "O67": [11.19, 1.86, 0.67], "O70": [0.68, 1.24, 7.94], "O73": [11.58, 9.52, 9.89], "O74": [9.7, 8.87, 0.81], "O76": [10.98, 7.19, 5.59], "O85": [10.18, 0.5, 2.96], "O88": [8.15, 7.35, 2.66], "Si93": [7.61, 8.36, 3.81], "F111": [8.74, -0.74, 4.93]}}]}